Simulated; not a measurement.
{"formula": "Fr2RbAmCl6", "space_group": "Fm-3m", "property": "refractive index and optical absorption", "method": {"name": "r²SCAN+rVV10 by independent particles, moved to HSE06's gap, without excitons, local fields, phonons or spin–orbit coupling", "program": "dft", "known_error": "We have no test on magnets, and in our tests on 54 other crystals with direct gaps over 1.2 eV, it missed the refractive index measured below the gap by 3% on average."}, "notes": ["Spin–orbit coupling, which is left out, splits a partly filled f shell, and may change the gap and this spectrum markedly.", "The onsets share the error of HSE06's gap. We have no test on such magnets, and in our tests on four magnetic dioxides of actinides HSE06 missed the measured gap by 0.3 eV on average.", "The remaining notes are on the crystal's structure and ground state.", "Nearly all the compounds of Am and Fr from which the hull is built are copies of like elements' compounds, so a missing competing phase is likelier than usual.", "A partly filled 5f shell has several states in r²SCAN, and a calculation can end in one that is up to 0.1 eV per atom above the lowest, with another gap and another ranking of the magnetic orders. In our tests against measurement, r²SCAN bound trivalent americium too weakly, by about 0.8 eV for each Am atom, and tetravalent by 0.4. So it can make americium divalent where it really isn't.", "The ground state's moments on americium are the spins alone, without the orbital moments that spin–orbit coupling brings. In trivalent americium, the usual kind, the orbital moment cancels the spin, so americium may really have no moment.", "r²SCAN puts the filled 5f levels of americium too high and the empty ones too low, so the real gap may be much wider than r²SCAN's, as it was by 1.5 to 2 eV in our tests of three dioxides.", "With spin–orbit coupling a gap in r²SCAN+rVV10 is usually too narrow, so it needn't be nearer the real one than the gap without.", "r²SCAN+rVV10 can choose the wrong magnetic order, or give one to a crystal that really has none."], "caution": "Some of these results are doubtful; see the notes after them.", "values": {"refractive_index_at_long_wavelengths": 1.59, "electronic_permittivity": 2.53, "refractive_index_at_589_nm": 1.61, "abbe_number": 48, "onset_of_direct_absorption_at_1_per_μm_eV": 3.2, "onset_above_band_gap_eV": 0.09, "onset_of_direct_absorption_at_10_per_μm_eV": 6.82, "direct_absorption_at_589_nm_per_μm": 0, "efficiency_of_an_ideal_solar_cell_0.5_μm_thick_by_direct_absorption_percent": 0.6}, "structure": {"cell": {"a": 11.469}, "sites": [["Fr", "8c", 0.25, 0.25, 0.25], ["Rb", "4a", 0, 0, 0], ["Am", "4b", 0.5, 0.5, 0.5], ["Cl", "24e", 0.2658, 0, 0]], "relaxed_in": "r²SCAN+rVV10", "starting_structure": "a guess, made by putting other elements into another crystal's structure, with its cell estimated from like compounds, by learned potentials and a fit to DFT's volumes"}, "ground_state": {"method": "r²SCAN+rVV10", "program": "dft", "energy_above_hull_meV_per_atom": 40, "magnetic_order": "ferromagnetic", "kind_of_order_is_decided_in_this_method": false}, "notes_on_the_results": {"notes": ["Every transition is moved up by 2.46 eV, which makes the least direct gap 3.20 eV, as in HSE06. The band gap in HSE06 is 3.12 eV, and without phonons nothing is absorbed between the two.", "The transition across r²SCAN+rVV10's least direct gap, at L, is forbidden or nearly so: its Kane energy 2|p|²/m is under 0.01 eV. No transition at that point up to 3.0 eV higher has a mean Kane energy of 1 eV.", "Up to 10 eV, the mean ε₂, smoothed by 0.1 eV, has peaks of 0.23 at 5.2 eV, 0.84 at 7.0 eV, 0.77 at 7.6 eV and 0.92 at 8.6 eV.", "Sunlight (AM1.5G) offers 1.3 mA/cm² above the band gap of 3.12 eV, of which a film 500 nm thick on a mirror, with no reflection at its front, absorbs 0.2 by direct transitions. With only the radiative loss of a perfect absorber with that gap, a film's efficiency would be 0.6%. That is as uncertain as the absorption near the edge.", "The shift exceeds the gap that it corrects, so the strength of the absorption near the edge is uncertain. Where that absorption is strong, the index is uncertain too, even at long wavelengths. In a magnet one shift for all transitions is crude, and those within an ion's own shell, which colour many such crystals, are missing. Its magnetic order, with its orbitals, has less symmetry than the given structure, and so adds to any difference between polarisations. Domains, or warmth, would average that part out. With Am, spin–orbit coupling could lower the edge by anything from almost nothing to about 1.2 eV, and no value from this spectrum is corrected for that. If p, d or f levels of Am form a band edge, spin–orbit coupling mixes them, which can brighten a weak or forbidden transition, though not one that parity forbids. r²SCAN+rVV10 misplaces the f levels of Am, so the transitions from or to them are unreliable.", "The order of its spins splits polarisations that the given structure makes alike, so the spread of the onsets is unsure, and the birefringence may owe something to that order.", "The remaining notes are on the crystal's structure and ground state.", "The magnetic order is undecided, since the lowest states are too close to rank with confidence. The spins lie 8.0 Å or more apart and hardly couple, so they would be paramagnetic at all but the lowest temperatures.", "A distortion to a lower symmetry strains the crystal by up to 1.5%, which is averaged out in the structure that is given."]}, "run_times": {"this_property": ["HSE06 single point with band energies, 2 runs (10 atoms, 3×3×3 k-mesh, bands at 4 k-points, spin-polarised): 3.5 to 6.8 min each on 32 vCPUs (Intel Xeon).", "PBEsol+U single point, 2 runs (10 atoms, 9 k-points, spin-polarised): 13 to 14 s each on 4 vCPUs (Intel Xeon).", "PBEsol+U search for the lowest filling of the orbitals (10 atoms, 9 k-points, spin-polarised, light settings): 39 s on 4 vCPUs (Intel Xeon).", "r²SCAN+rVV10 single point with independent-particle optics, 2 runs (10 atoms, 5×5×5 k-mesh, spin-polarised): 55 s (1 k-point for the optics, 30 empty bands) and 8.0 min (76 empty bands, k·p interpolation between the k-points) on 16 vCPUs (Intel Xeon).", "Together these used 8.0 vCPU-hours."]}}